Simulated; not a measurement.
{"formula": "Zr2Ni4AlSb", "space_group": "P-3m1", "property": "optical response and colour of a metal", "method": {"name": "r²SCAN", "program": "dft", "known_error": "In our tests on 21 metals, its reflectance near 633 nm missed the measured one by 4 percentage points in the median, but by 19 to 28 in copper, TiN and AuAl₂, and in an earlier test by 38 in VN."}, "notes": ["The spectrum is that of independent particles, without local fields or spin–orbit coupling. The free electrons' damping isn't calculated, but taken as 0.1 eV. The transitions between bands are smeared by 0.1 eV, and their lifetimes, which would smooth peaks and dips, are left out.", "A reflectance is a flat surface's at normal incidence, and the colour is that of its mirror reflection in daylight. They and ε are means over polarisations. The film is free-standing and has that mean ε, and the sunlight is AM1.5G. The sphere is far smaller than the wavelength, and a value for a range is a mean over photon energy.", "The lowest plasmon is taken as the first energy at which ε₁ rises through zero with an ε₂ under 2, or under 5 if that zero is sharp. The strongest peak of energy loss can lie far higher. Over 8 eV ε₁ often grazes zero, so the plasmon can be many eV wide, and another zero could have counted. Its energy hasn't been tested against measurement."], "values": {"unscreened_plasma_energy_of_free_electrons_eV": 3.45, "least_unscreened_plasma_energy_over_polarisations_eV": 1.91, "polarisation_of_plasmon_and_onset": "across c", "lowest_plasmon_eV": 15.44, "interband_onset_eV": null, "reflectance_percent": {"450 nm": 50, "550 nm": 49, "633 nm": 46, "650 nm": 45}, "permittivity_at_633_nm": {"ε1": 14, "ε2": 16}, "interband_ε2": {"0.5 eV": 29, "0.75 eV": 23, "1 eV": 26, "1.25 eV": 18, "1.5 eV": 12, "2 eV": 17, "3 eV": 17, "5 eV": 11}, "colour_CIELAB": {"L*": 75, "a*": -3, "b*": -2, "C*": 3}, "sunlight_absorbed_by_an_opaque_piece_percent": 50, "daylight_through_a_10_nm_film_percent": 22, "width_of_hyperbolic_range_eV": 0.0, "absorption_of_a_small_sphere_in_water_um2_per_um3": {"400 to 700 nm": 11, "700 to 1350 nm": 5.6}, "mean_interband_ε2_from_800_to_2500_nm": 22}, "structure": {"cell": {"a": 4.138, "c": 8.188}, "sites": [["Zr", "2d", "1/3", "2/3", 0.2415], ["Ni", "2d", "1/3", "2/3", 0.6006], ["Ni", "2d", "1/3", "2/3", 0.9208], ["Al", "1a", 0, 0, 0], ["Sb", "1b", 0, 0, 0.5]], "relaxed_in": "r²SCAN", "starting_structure": "a calculated one from the Open Quantum Materials Database"}, "ground_state": {"method": "r²SCAN", "program": "dft", "energy_above_hull_meV_per_atom": 25, "magnetic_order": "none"}, "notes_on_the_results": {"notes": ["The free electrons' plasma energy is 3.45 eV (4.0 across c and 1.9 along c). The plasmon is given for light polarised across c, where the crystal conducts best. That polarisation's ε₁ first rises through zero at 0.77 eV, but with an ε₂ of 26 that is too damped to count as a plasmon. The lowest zero that is sharp, or has little loss, is the plasmon at 15.44 eV.", "Up to 8 eV, the mean ε₂ of the transitions between bands has local peaks of 34 at 0.6 eV and 22 at 2.5 eV. For light polarised across c, the ε₂ of the transitions between bands is already over 1 at 0.3 eV, the lowest energy that is looked at, so no onset is given. A clear window, in which it stays under 1 just above the plasmon, is looked for only where the plasmon lies under 5 eV.", "At 633 nm, depending on the polarisation, it reflects 45% across c and 48% along c, a contrast of 4 points by the unrounded values.", "Between 0.5 and 5 eV, a small sphere of it in water absorbs with its most prominent peak at 1.48 eV, where its cross-section for each volume is 8.4 μm² per μm³ and ε is 1.8 + 13i for the polarisation that absorbs most. By 5 eV that cross-section has risen further, to 47. The sphere's plasmon needs ε₁ near −3.5 and a small ε₂.", "From 3.56 eV to 4.14 eV, ε₁ is negative for one polarisation and positive for another, and that is the widest of several such stretches. But to count as hyperbolic it has to be larger in size than ε₂ in both, and no such range is 0.05 eV wide. Within that stretch it comes nearest at 4.07 eV, where ε is 1.4 + 12i across c and −1.2 + 9.5i along c."]}, "run_times": {"this_property": ["r²SCAN single point with independent-particle optics (8 atoms, 576 k-points, 126 bands, k·p interpolation between the k-points): 99 s on 4 vCPUs (AMD EPYC)."]}}